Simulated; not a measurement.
{"formula": "NaRe2O2Cl6", "space_group": "Immm", "property": "electric field gradients and quadrupole couplings", "method": {"name": "r²SCAN+rVV10", "program": "dft", "known_error": "In our tests on 74 crystals, 83 quadrupole couplings of various elements lay typically 10% from the measured ones, and within 25% four times in five, though small ones can be far off."}, "notes": ["The gradients are for atoms at rest. Vzz is the tensor's principal value of largest size. A coupling is the size of eQVzz/h, for the isotope's tabulated quadrupole moment Q (Stone, IAEA, INDC(NDS)-0833, 2021). A site's number counts its element's sites in the structure's order. The gradients are calculated with harder PAW data than usual, which can change the gradients at elements other than Re by about a tenth.", "Spin–orbit coupling is left out, which can move the gradients at and beside Re. In our tests it moved some heavy elements' by next to nothing, and Bi's in Bi₂Se₃ by over half."], "structure": {"cell": {"a": 3.709, "b": 9.716, "c": 12.05}, "sites": [["Na", "2a", 0, 0, 0], ["Re", "4h", 0, 0.1437, 0.5], ["O", "4g", 0, 0.3565, 0], ["Cl", "4i", 0, 0, 0.3407], ["Cl", "8l", 0, 0.3258, 0.3687]], "relaxed_in": "r²SCAN+rVV10", "starting_structure": "a calculated one from the Open Quantum Materials Database"}, "values": {"sites": {"Na": {"Vzz_1e21_V_per_m2": -0.14, "asymmetry": 0.4, "isotope": "23Na", "quadrupole_coupling_size_MHz": 0.344, "highest_NQR_line_MHz": 0.176}, "Re": {"Vzz_1e21_V_per_m2": -59.4, "asymmetry": 0.15, "Vzz_axis": "along a (towards a neighbouring O)", "isotope": "187Re", "quadrupole_coupling_size_MHz": 2785, "highest_NQR_line_MHz": 832}, "O": {"Vzz_1e21_V_per_m2": 0.46, "asymmetry": 0.62, "isotope": "17O", "quadrupole_coupling_size_MHz": 0.286, "highest_NQR_line_MHz": 0.08}, "Cl1": {"Vzz_1e21_V_per_m2": -20.2, "asymmetry": 0.05, "isotope": "35Cl", "quadrupole_coupling_size_MHz": 40.0, "highest_NQR_line_MHz": 20.0}, "Cl2": {"Vzz_1e21_V_per_m2": 19.4, "asymmetry": 0.04, "isotope": "35Cl", "quadrupole_coupling_size_MHz": 38.3, "highest_NQR_line_MHz": 19.1}}}, "ground_state": {"method": "r²SCAN+rVV10", "program": "dft", "energy_above_hull_meV_per_atom": 3, "magnetic_order": "none"}, "notes_on_the_results": {"notes": ["By Löwdin's projections, Re's d orbitals hold 5.27 electrons, and dxy + dx²−y² − (dxz + dyz)/2 − dz² is +0.12, with z along the axis of Vzz. These counts move charge from anions to cations, so they compare only between sites with like neighbours, and to about 0.03 electron. A positive imbalance makes Vzz more positive, but uneven p orbitals, which aren't counted, often outweigh it.", "At Na, O, Cl1 and Cl2, a coarser mesh of k-points may change the gradient by up to a quarter, or by 0.04 × 10²¹ V/m² where it is small."]}, "run_times": {"this_property": ["r²SCAN+rVV10 single point with electric field gradients, 2 runs (11 atoms, 800 eV cutoff): 32 s (432 k-points) and 67 s (864 k-points) on 16 vCPUs (Intel Xeon).", "r²SCAN+rVV10 single point (11 atoms, 432 k-points): 11 s on 16 vCPUs (Intel Xeon).", "Together these used 29 vCPU-minutes."]}}